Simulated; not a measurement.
{"material": "amorphous Al₀.₉Hf₀.₁O₁.₅₅ on InGaAs₂", "family": "amorphous insulators on silicon, germanium and other cubic channels", "design": {"channel": "InGaAs2", "host": "Al", "guest": "Hf", "share": 0.1, "nitrogen": 0}, "what": "one periodic stack of amorphous Al₀.₉Hf₀.₁O₁.₅₅ and InGaAs₂(001), with two interfaces", "formula": "Al58Ga24Hf6In24As40O111", "method": "A stack is periodic, with two abrupt interfaces on InGaAs₂(001), and has no native oxide, interlayer, hydrogen or fixed charge. Both of the channel's faces end in Ga and In. The insulator has just enough extra anions to take the electrons of the faces' cut bonds. The channel is an unstrained, ordered cell of eight atoms, and not a random alloy. The insulator was melted and quenched between the faces by the learned potential PET-MAD, with every mass set to 25 u, under restraints that keep the channel whole, its back bonds free of anions, the anions apart and the film unpolarised. Then r²SCAN relaxed it for up to about eight steps at one k-point, with the channel's inner planes held, and lined up the two sides by the potentials at their atoms. The insulator's edges are medians over 6 cells of the glass alone, which PET-MAD quenched and r²SCAN relaxed. They are from PBE0 with 1/ε∞ of exact exchange, in one snapshot of PET-MAD's zero-point and 300 K vibrations. The channel's edges are HSE06's at r²SCAN's lattice, with the valence edge raised as spin–orbit coupling raises r²SCAN's. The code is our DFT code, but for the channel's lattice and spin–orbit shift and the glass's ε∞, which are VASP's.", "check_against_measurements": {"summary": "This method failed its check, against internal photoemission from one group on 12 channels and photoemission from seven groups on silicon. Between channels, a change in the insulator's conduction edge over the channel's valence edge was 0.68 eV off (root mean square), where 0.5 was allowed and predicting no change gives 0.70. A change of insulator was 0.69 eV off for electrons, against 0.64, and 0.87 for holes, against 0.92. Without silica, both were about twice as far off as predicting no change. Against internal photoemission, the conduction edges of insulators other than silica lay 0.5 eV too low on silicon, on average, and 0.5 eV too high on germanium. Barriers for holes were 0.7 eV too high on average, and Al₂O₃'s and HfO₂'s on silicon 0.9 to 2.3 eV too high. Nine of the alloy channels weren't compared, SiGe among them. The channel's gap, which the barrier for electrons subtracts, is unchecked, as are the density, the permittivity and the bonds.", "properties": {}}, "caveats": ["The potential feels no long-range field, and it sets where the ions near the interface end up, and so the interface's dipole. Melting eight pairs again in r²SCAN moved their mean barriers by up to 0.7 eV, and the standard errors leave that out.", "A stack has a gap if r²SCAN gives it over 0.3 eV at its one k-point. The others are averaged in, and the mean is unsound if they are the majority.", "By our own rule, a cell is partly crystallised if its cations' strongest Bragg peak is over half a perfect crystal's. Glassy ones have 0.15 to 0.4 of it, and some lie between.", "The hybrid's gaps of these glasses can miss those of real films by about 2 eV either way. Silica's is 9.9 eV against a measured 8.9 (Afanas'ev and Stesmans, 2000)."], "against_photoemission": "This very pair wasn't compared. In the check's Al₂O₃ on InGaAs₂, the insulator's conduction edge over the channel's valence edge is 0.27 eV below one group's measured value, and the barrier for holes is 1.33 eV above what follows from that group's gap of the insulator. This design may miss by another amount.", "this_stack": {"electron_barrier_ev": 3.353, "hole_barrier_ev": 3.233, "r2scan_gap_at_one_k_point_ev": 1.449}, "mean_of_all_stacks": {"electron_barrier_ev": 2.952, "hole_barrier_ev": 3.634, "percent_with_a_gap": 100.0}, "partly_crystallised": false, "strongest_bragg_peak_of_the_cations": 0.168, "mean_atom_of_the_channel_faces": {"bonds_to_insulator_anions": 2.25, "bonds_to_insulator_cations": 0.438, "bonds_along_the_face": 0.0, "share_with_under_four_bonds": 0.0}, "largest_force_left_ev_angstrom": 0.06, "quench_ps": 13.8, "structure_from_learned_potential": {"lattice_angstrom": [[11.782, 0.0, 0.0], [0.0, 11.782, 0.0], [0.0, 0.0, 31.866]], "sites_fractional": [["Ga", 0.0309, 0.0287, 0.4712], ["In", 0.2496, 0.2461, 0.4629], ["Ga", 0.9974, 0.5123, 0.4531], ["In", 0.2412, 0.7116, 0.4478], ["Ga", 0.4961, 0.0184, 0.4659], ["In", 0.7296, 0.2067, 0.4721], ["Ga", 0.5401, 0.5009, 0.4736], ["In", 0.708, 0.7356, 0.4579], ["As", 0.1104, 0.3679, 0.4163], ["As", 0.3873, 0.1323, 0.4144], ["As", 0.1141, 0.8731, 0.4177], ["As", 0.4098, 0.6081, 0.4148], ["As", 0.6263, 0.3636, 0.4237], ["As", 0.8872, 0.1172, 0.421], ["As", 0.6031, 0.8825, 0.4129], ["As", 0.8724, 0.6353, 0.4146], ["Ga", 0.9943, 0.2436, 0.3704], ["In", 0.2488, 0.9972, 0.371], ["Ga", 0.0013, 0.7539, 0.3695], ["In", 0.2521, 0.4969, 0.3704], ["Ga", 0.5053, 0.2548, 0.3706], ["In", 0.7524, 0.9978, 0.3705], ["Ga", 0.4995, 0.7499, 0.368], ["In", 0.7462, 0.4947, 0.3709], ["As", 0.1151, 0.125, 0.3235], ["As", 0.385, 0.375, 0.3235], ["As", 0.1151, 0.625, 0.3235], ["As", 0.385, 0.875, 0.3235], ["As", 0.6151, 0.125, 0.3235], ["As", 0.885, 0.375, 0.3235], ["As", 0.6151, 0.625, 0.3235], ["As", 0.885, 0.875, 0.3235], ["Ga", 0.0, 0.0, 0.2773], ["In", 0.25, 0.25, 0.2773], ["Ga", 0.0, 0.5, 0.2773], ["In", 0.25, 0.75, 0.2773], ["Ga", 0.5, 0.0, 0.2773], ["In", 0.75, 0.25, 0.2773], ["Ga", 0.5, 0.5, 0.2773], ["In", 0.75, 0.75, 0.2773], ["As", 0.1151, 0.375, 0.2311], ["As", 0.385, 0.125, 0.2311], ["As", 0.1151, 0.875, 0.2311], ["As", 0.385, 0.625, 0.2311], ["As", 0.6151, 0.375, 0.2311], ["As", 0.885, 0.125, 0.2311], ["As", 0.6151, 0.875, 0.2311], ["As", 0.885, 0.625, 0.2311], ["Ga", 0.0, 0.25, 0.1849], ["In", 0.25, 0.0, 0.1849], ["Ga", 0.0, 0.75, 0.1849], ["In", 0.25, 0.5, 0.1849], ["Ga", 0.5, 0.25, 0.1849], ["In", 0.75, 0.0, 0.1849], ["Ga", 0.5, 0.75, 0.1849], ["In", 0.75, 0.5, 0.1849], ["As", 0.1151, 0.125, 0.1386], ["As", 0.385, 0.375, 0.1386], ["As", 0.1151, 0.625, 0.1386], ["As", 0.385, 0.875, 0.1386], ["As", 0.6151, 0.125, 0.1386], ["As", 0.885, 0.375, 0.1386], ["As", 0.6151, 0.625, 0.1386], ["As", 0.885, 0.875, 0.1386], ["Ga", 0.9984, 0.0086, 0.0911], ["In", 0.2412, 0.2569, 0.0944], ["Ga", 0.9896, 0.5134, 0.0939], ["In", 0.2427, 0.7589, 0.0914], ["Ga", 0.4962, 0.0064, 0.0939], ["In", 0.742, 0.2562, 0.0936], ["Ga", 0.4979, 0.5063, 0.092], ["In", 0.7429, 0.7544, 0.0927], ["As", 0.118, 0.399, 0.0516], ["As", 0.3727, 0.1268, 0.0497], ["As", 0.1166, 0.8896, 0.0425], ["As", 0.3763, 0.6315, 0.0445], ["As", 0.6122, 0.3832, 0.0462], ["As", 0.889, 0.1499, 0.0474], ["As", 0.6093, 0.8842, 0.0457], ["As", 0.8699, 0.6272, 0.0462], ["Ga", 0.0079, 0.2946, 0.0016], ["In", 0.2731, 0.9952, 0.9949], ["Ga", 0.9905, 0.7594, 0.0041], ["In", 0.2328, 0.5167, 0.9962], ["Ga", 0.4526, 0.2865, 0.0116], ["In", 0.7626, 0.0074, 0.0085], ["Ga", 0.4766, 0.7688, 0.0025], ["In", 0.776, 0.4621, 0.9966], ["O", 0.6053, 0.0981, 0.4954], ["Al", 0.6503, 0.3668, 0.8154], ["Al", 0.135, 0.5066, 0.7989], ["Al", 0.1773, 0.5124, 0.706], ["O", 0.7532, 0.517, 0.6664], ["O", 0.9968, 0.0571, 0.8207], ["O", 0.1854, 0.9711, 0.8379], ["Al", 0.4858, 0.3216, 0.7134], ["O", 0.4613, 0.4516, 0.7352], ["O", 0.7084, 0.8001, 0.5178], ["Al", 0.3241, 0.2247, 0.6357], ["Al", 0.4138, 0.3313, 0.5544], ["O", 0.4252, 0.8731, 0.8764], ["Al", 0.0948, 0.5696, 0.5258], ["O", 0.9247, 0.1091, 0.5924], ["O", 0.0262, 0.306, 0.5676], ["O", 0.6537, 0.6291, 0.7459], ["O", 0.079, 0.1858, 0.974], ["Hf", 0.7, 0.2109, 0.9065], ["O", 0.0602, 0.9046, 0.5935], ["Al", 0.1695, 0.2532, 0.5645], ["Al", 0.1526, 0.095, 0.6961], ["O", 0.7263, 0.3429, 0.9448], ["O", 0.7707, 0.8021, 0.9116], ["O", 0.6145, 0.3466, 0.6275], ["O", 0.1192, 0.601, 0.4726], ["O", 0.3144, 0.6989, 0.5093], ["O", 0.5951, 0.0424, 0.75], ["Al", 0.5281, 0.8713, 0.8293], ["O", 0.1818, 0.0813, 0.4779], ["Al", 0.6607, 0.49, 0.6259], ["O", 0.2748, 0.2912, 0.5268], ["Al", 0.0219, 0.0298, 0.5607], ["Al", 0.5129, 0.125, 0.5458], ["O", 0.9523, 0.5886, 0.9005], ["Al", 0.6676, 0.6302, 0.8211], ["O", 0.988, 0.2637, 0.6533], ["Al", 0.9933, 0.697, 0.683], ["Al", 0.6778, 0.4636, 0.91], ["Al", 0.3828, 0.8195, 0.5279], ["O", 0.1806, 0.4379, 0.7529], ["Al", 0.734, 0.6292, 0.6996], ["O", 0.5632, 0.7328, 0.8156], ["O", 0.6328, 0.2826, 0.7116], ["Al", 0.2848, 0.2265, 0.7634], ["O", 0.4033, 0.9172, 0.8026], ["Al", 0.6656, 0.2299, 0.6593], ["O", 0.765, 0.4213, 0.5814], ["O", 0.2791, 0.0835, 0.6594], ["O", 0.9441, 0.4216, 0.9723], ["O", 0.0889, 0.6766, 0.6378], ["Hf", 0.3578, 0.5764, 0.5541], ["O", 0.8006, 0.1788, 0.6839], ["O", 0.1473, 0.2155, 0.7959], ["O", 0.3934, 0.0827, 0.5155], ["O", 0.0343, 0.9242, 0.5171], ["O", 0.578, 0.2334, 0.8111], ["O", 0.9284, 0.3092, 0.7378], ["Al", 0.462, 0.881, 0.9296], ["O", 0.2701, 0.0847, 0.9377], ["Al", 0.0431, 0.3133, 0.7028], ["O", 0.1869, 0.6395, 0.8058], ["Al", 0.7757, 0.2489, 0.7354], ["O", 0.5866, 0.5043, 0.8121], ["O", 0.3684, 0.4053, 0.9835], ["O", 0.6177, 0.5917, 0.586], ["O", 0.3654, 0.8515, 0.9724], ["O", 0.8157, 0.6644, 0.8126], ["O", 0.5344, 0.4751, 0.9183], ["O", 0.1277, 0.246, 0.8893], ["O", 0.7097, 0.364, 0.8671], ["Al", 0.2538, 0.0446, 0.5251], ["Al", 0.9132, 0.1306, 0.648], ["Hf", 0.8659, 0.9546, 0.9208], ["Al", 0.2261, 0.7033, 0.7599], ["O", 0.4903, 0.8913, 0.5013], ["O", 0.3443, 0.673, 0.6076], ["O", 0.9505, 0.8557, 0.8714], ["O", 0.8925, 0.7333, 0.6373], ["Al", 0.4276, 0.1289, 0.92], ["Al", 0.6535, 0.0374, 0.6209], ["Al", 0.7669, 0.8167, 0.6359], ["O", 0.7573, 0.0674, 0.9461], ["O", 0.356, 0.2911, 0.8047], ["Al", 0.022, 0.5317, 0.9442], ["O", 0.0324, 0.0262, 0.9095], ["O", 0.2566, 0.8961, 0.5399], ["O", 0.5551, 0.2734, 0.5447], ["O", 0.6228, 0.9834, 0.8335], ["Al", 0.3317, 0.9377, 0.7562], ["Al", 0.0605, 0.876, 0.7432], ["O", 0.5037, 0.0157, 0.9399], ["O", 0.5199, 0.5621, 0.6539], ["O", 0.8467, 0.6324, 0.5613], ["O", 0.5405, 0.2102, 0.8882], ["Al", 0.0843, 0.9033, 0.6474], ["O", 0.199, 0.3007, 0.616], ["O", 0.9019, 0.8842, 0.9756], ["Al", 0.5978, 0.87, 0.5462], ["Al", 0.914, 0.2139, 0.5515], ["Al", 0.049, 0.9626, 0.8593], ["Al", 0.0552, 0.3751, 0.6222], ["Hf", 0.4986, 0.5905, 0.7621], ["O", 0.6996, 0.6191, 0.8769], ["O", 0.3957, 0.4413, 0.5928], ["Hf", 0.5317, 0.7201, 0.6239], ["O", 0.9423, 0.2908, 0.8251], ["O", 0.0794, 0.4392, 0.6752], ["O", 0.5506, 0.7628, 0.9468], ["Al", 0.6399, 0.093, 0.7966], ["O", 0.9716, 0.1205, 0.5158], ["O", 0.2295, 0.8475, 0.6548], ["O", 0.6715, 0.741, 0.6684], ["Al", 0.9234, 0.6601, 0.7722], ["O", 0.0705, 0.6451, 0.9763], ["Al", 0.2071, 0.3805, 0.8937], ["Al", 0.4389, 0.3763, 0.9341], ["O", 0.9902, 0.5027, 0.598], ["O", 0.4883, 0.7606, 0.5598], ["O", 0.7812, 0.1489, 0.7818], ["Al", 0.9043, 0.3885, 0.7841], ["Al", 0.8817, 0.4852, 0.5587], ["O", 0.3741, 0.1075, 0.8647], ["O", 0.1258, 0.6517, 0.7183], ["O", 0.0457, 0.047, 0.6605], ["O", 0.397, 0.3325, 0.6664], ["O", 0.7247, 0.5726, 0.9501], ["Al", 0.3347, 0.9724, 0.8481], ["O", 0.8813, 0.6533, 0.7187], ["O", 0.6493, 0.5969, 0.4968], ["Al", 0.4004, 0.4754, 0.6474], ["Al", 0.8787, 0.1505, 0.8235], ["O", 0.2091, 0.8511, 0.7531], ["O", 0.4618, 0.8712, 0.6355], ["O", 0.3986, 0.1983, 0.5882], ["O", 0.5802, 0.0063, 0.5726], ["O", 0.2834, 0.5546, 0.6702], ["O", 0.9916, 0.7893, 0.7783], ["Al", 0.1292, 0.1363, 0.9275], ["O", 0.4055, 0.9597, 0.71], ["O", 0.784, 0.258, 0.5318], ["O", 0.7584, 0.3724, 0.777], ["Al", 0.3506, 0.9406, 0.659], ["O", 0.076, 0.0252, 0.7411], ["O", 0.3686, 0.6869, 0.7478], ["O", 0.3474, 0.3386, 0.8931], ["Al", 0.2372, 0.688, 0.6459], ["O", 0.161, 0.1022, 0.5632], ["O", 0.8162, 0.1211, 0.8722], ["O", 0.773, 0.9634, 0.639], ["O", 0.067, 0.6971, 0.5541], ["O", 0.9788, 0.5193, 0.7881], ["Al", 0.6693, 0.6937, 0.9263], ["O", 0.1423, 0.4212, 0.8447], ["O", 0.2089, 0.5133, 0.5514], ["O", 0.4387, 0.4595, 0.5148], ["Al", 0.0876, 0.2826, 0.8376], ["Al", 0.1162, 0.8349, 0.5483], ["O", 0.0184, 0.8429, 0.692], ["O", 0.1582, 0.4674, 0.935], ["Al", 0.5027, 0.079, 0.7127], ["Hf", 0.8688, 0.7032, 0.872], ["O", 0.6748, 0.7992, 0.5917], ["O", 0.7112, 0.1726, 0.6074], ["O", 0.1689, 0.2331, 0.7141], ["Al", 0.7032, 0.669, 0.5497], ["O", 0.4727, 0.2389, 0.9575], ["Al", 0.6817, 0.296, 0.5759], ["O", 0.5672, 0.1032, 0.662], ["O", 0.9697, 0.4862, 0.5121], ["Al", 0.1325, 0.0688, 0.7912], ["Al", 0.9721, 0.6569, 0.5983], ["O", 0.415, 0.1981, 0.7291], ["Al", 0.4412, 0.2338, 0.8428], ["O", 0.2709, 0.0707, 0.7668]]}, "structure_after_r2scan": {"lattice_angstrom": [[11.782, 0.0, 0.0], [0.0, 11.782, 0.0], [0.0, 0.0, 31.866]], "sites_fractional": [["Ga", 0.0298, 0.0226, 0.4693], ["In", 0.2484, 0.2418, 0.462], ["Ga", 0.9926, 0.5083, 0.4519], ["In", 0.2379, 0.7059, 0.4474], ["Ga", 0.4935, 0.0131, 0.4645], ["In", 0.7252, 0.2022, 0.4709], ["Ga", 0.5374, 0.4987, 0.4727], ["In", 0.7066, 0.733, 0.4567], ["As", 0.107, 0.3638, 0.4161], ["As", 0.3877, 0.1319, 0.4135], ["As", 0.1136, 0.8689, 0.4167], ["As", 0.4081, 0.6057, 0.4142], ["As", 0.6236, 0.3608, 0.4228], ["As", 0.8858, 0.1169, 0.4201], ["As", 0.6013, 0.8791, 0.4116], ["As", 0.8713, 0.6353, 0.4137], ["Ga", 0.992, 0.2418, 0.3698], ["In", 0.2483, 0.9969, 0.371], ["Ga", 0.0002, 0.752, 0.3688], ["In", 0.2494, 0.4935, 0.3708], ["Ga", 0.5045, 0.2542, 0.3699], ["In", 0.7514, 0.9973, 0.3705], ["Ga", 0.4968, 0.7473, 0.3676], ["In", 0.7448, 0.4929, 0.3711], ["As", 0.1151, 0.125, 0.3235], ["As", 0.385, 0.375, 0.3235], ["As", 0.1151, 0.625, 0.3235], ["As", 0.385, 0.875, 0.3235], ["As", 0.6151, 0.125, 0.3235], ["As", 0.885, 0.375, 0.3235], ["As", 0.6151, 0.625, 0.3235], ["As", 0.885, 0.875, 0.3235], ["Ga", 0.0, 0.0, 0.2773], ["In", 0.25, 0.25, 0.2773], ["Ga", 0.0, 0.5, 0.2773], ["In", 0.25, 0.75, 0.2773], ["Ga", 0.5, 0.0, 0.2773], ["In", 0.75, 0.25, 0.2773], ["Ga", 0.5, 0.5, 0.2773], ["In", 0.75, 0.75, 0.2773], ["As", 0.1151, 0.375, 0.2311], ["As", 0.385, 0.125, 0.2311], ["As", 0.1151, 0.875, 0.2311], ["As", 0.385, 0.625, 0.2311], ["As", 0.6151, 0.375, 0.2311], ["As", 0.885, 0.125, 0.2311], ["As", 0.6151, 0.875, 0.2311], ["As", 0.885, 0.625, 0.2311], ["Ga", 0.0, 0.25, 0.1849], ["In", 0.25, 0.0, 0.1849], ["Ga", 0.0, 0.75, 0.1849], ["In", 0.25, 0.5, 0.1849], ["Ga", 0.5, 0.25, 0.1849], ["In", 0.75, 0.0, 0.1849], ["Ga", 0.5, 0.75, 0.1849], ["In", 0.75, 0.5, 0.1849], ["As", 0.1151, 0.125, 0.1386], ["As", 0.385, 0.375, 0.1386], ["As", 0.1151, 0.625, 0.1386], ["As", 0.385, 0.875, 0.1386], ["As", 0.6151, 0.125, 0.1386], ["As", 0.885, 0.375, 0.1386], ["As", 0.6151, 0.625, 0.1386], ["As", 0.885, 0.875, 0.1386], ["Ga", 0.0006, 0.0064, 0.0908], ["In", 0.244, 0.2538, 0.0939], ["Ga", 0.9919, 0.5106, 0.0935], ["In", 0.246, 0.7556, 0.0909], ["Ga", 0.4985, 0.0037, 0.0938], ["In", 0.7451, 0.2527, 0.0933], ["Ga", 0.4998, 0.504, 0.0915], ["In", 0.746, 0.7508, 0.0924], ["As", 0.1194, 0.3948, 0.0511], ["As", 0.3745, 0.1218, 0.0491], ["As", 0.1186, 0.8862, 0.0422], ["As", 0.3788, 0.627, 0.0432], ["As", 0.613, 0.378, 0.0459], ["As", 0.8927, 0.1467, 0.0461], ["As", 0.6118, 0.8813, 0.0454], ["As", 0.8698, 0.6198, 0.0455], ["Ga", 0.0117, 0.2883, 0.0005], ["In", 0.2749, 0.991, 0.9939], ["Ga", 0.9938, 0.7509, 0.0054], ["In", 0.2353, 0.5095, 0.995], ["Ga", 0.4556, 0.2788, 0.0105], ["In", 0.7664, 0.0019, 0.0082], ["Ga", 0.4799, 0.7661, 0.0018], ["In", 0.778, 0.4501, 0.9956], ["O", 0.6034, 0.0916, 0.4938], ["Al", 0.6518, 0.3549, 0.8145], ["Al", 0.1338, 0.4973, 0.7967], ["Al", 0.1753, 0.5013, 0.7035], ["O", 0.7538, 0.5117, 0.6613], ["O", 0.9969, 0.0494, 0.8208], ["O", 0.185, 0.9598, 0.8371], ["Al", 0.4823, 0.3114, 0.7123], ["O", 0.4571, 0.4407, 0.7342], ["O", 0.7075, 0.7975, 0.5163], ["Al", 0.3211, 0.2151, 0.6341], ["Al", 0.4121, 0.3238, 0.5531], ["O", 0.4274, 0.8612, 0.875], ["Al", 0.0896, 0.5617, 0.5246], ["O", 0.923, 0.0991, 0.5901], ["O", 0.0245, 0.297, 0.5655], ["O", 0.6493, 0.6151, 0.7407], ["O", 0.0895, 0.1818, 0.9738], ["Hf", 0.6963, 0.1994, 0.9059], ["O", 0.0591, 0.8969, 0.5916], ["Al", 0.1676, 0.2447, 0.5628], ["Al", 0.1474, 0.0837, 0.6944], ["O", 0.7257, 0.3307, 0.9444], ["O", 0.7757, 0.791, 0.9124], ["O", 0.612, 0.3392, 0.6254], ["O", 0.1143, 0.5966, 0.4715], ["O", 0.3143, 0.6903, 0.5079], ["O", 0.5931, 0.0309, 0.7474], ["Al", 0.5265, 0.8574, 0.8268], ["O", 0.1808, 0.0764, 0.4755], ["Al", 0.6567, 0.4833, 0.6226], ["O", 0.2736, 0.284, 0.5257], ["Al", 0.0207, 0.0213, 0.5587], ["Al", 0.508, 0.1185, 0.5448], ["O", 0.9528, 0.5858, 0.9], ["Al", 0.6645, 0.618, 0.8219], ["O", 0.9843, 0.2535, 0.6507], ["Al", 0.9927, 0.6867, 0.6816], ["Al", 0.6766, 0.4511, 0.91], ["Al", 0.382, 0.8115, 0.5264], ["O", 0.1768, 0.4278, 0.7506], ["Al", 0.7332, 0.6202, 0.6957], ["O", 0.5601, 0.7185, 0.8129], ["O", 0.6301, 0.2744, 0.7101], ["Al", 0.2847, 0.2125, 0.7621], ["O", 0.401, 0.9025, 0.8007], ["Al", 0.6631, 0.2234, 0.6577], ["O", 0.7574, 0.4165, 0.5777], ["O", 0.2744, 0.0737, 0.6572], ["O", 0.9462, 0.415, 0.9715], ["O", 0.0866, 0.6668, 0.636], ["Hf", 0.3516, 0.5666, 0.5525], ["O", 0.7976, 0.1709, 0.6821], ["O", 0.1495, 0.2041, 0.795], ["O", 0.391, 0.0766, 0.5132], ["O", 0.0348, 0.9166, 0.515], ["O", 0.5838, 0.2184, 0.8087], ["O", 0.9266, 0.3009, 0.7352], ["Al", 0.468, 0.8751, 0.9279], ["O", 0.2742, 0.0778, 0.9359], ["Al", 0.0405, 0.3029, 0.7001], ["O", 0.1908, 0.6281, 0.8029], ["Al", 0.7744, 0.2394, 0.7335], ["O", 0.5881, 0.492, 0.8106], ["O", 0.3714, 0.398, 0.9837], ["O", 0.6135, 0.5869, 0.5834], ["O", 0.3718, 0.8505, 0.9716], ["O", 0.8113, 0.6522, 0.8111], ["O", 0.5336, 0.4662, 0.9177], ["O", 0.1244, 0.2386, 0.8882], ["O", 0.7084, 0.355, 0.8665], ["Al", 0.2519, 0.0365, 0.5226], ["Al", 0.9079, 0.1202, 0.6458], ["Hf", 0.8712, 0.9413, 0.9221], ["Al", 0.2275, 0.6916, 0.7568], ["O", 0.4877, 0.8845, 0.4991], ["O", 0.3401, 0.6658, 0.605], ["O", 0.952, 0.8475, 0.8712], ["O", 0.8918, 0.7288, 0.6355], ["Al", 0.4279, 0.1225, 0.9176], ["Al", 0.6515, 0.0307, 0.6193], ["Al", 0.7658, 0.8113, 0.6342], ["O", 0.7631, 0.0575, 0.9451], ["O", 0.3603, 0.2767, 0.8025], ["Al", 0.0225, 0.5271, 0.9437], ["O", 0.0352, 0.0179, 0.9098], ["O", 0.2547, 0.8878, 0.5372], ["O", 0.5525, 0.266, 0.5428], ["O", 0.6236, 0.9672, 0.83], ["Al", 0.3291, 0.9247, 0.7544], ["Al", 0.0571, 0.8645, 0.7425], ["O", 0.5114, 0.0109, 0.9356], ["O", 0.5176, 0.5537, 0.6514], ["O", 0.8438, 0.6275, 0.5602], ["O", 0.537, 0.2062, 0.8856], ["Al", 0.0792, 0.8924, 0.6458], ["O", 0.1968, 0.2912, 0.6142], ["O", 0.9045, 0.8765, 0.9772], ["Al", 0.5956, 0.8656, 0.5445], ["Al", 0.9121, 0.2047, 0.5497], ["Al", 0.0493, 0.955, 0.8592], ["Al", 0.0513, 0.3655, 0.6198], ["Hf", 0.4988, 0.5805, 0.7602], ["O", 0.6988, 0.6134, 0.8767], ["O", 0.3926, 0.4328, 0.5913], ["Hf", 0.5304, 0.7129, 0.6224], ["O", 0.9434, 0.2814, 0.8223], ["O", 0.0779, 0.4284, 0.6725], ["O", 0.5555, 0.757, 0.9468], ["Al", 0.6441, 0.0776, 0.7936], ["O", 0.9706, 0.1127, 0.5137], ["O", 0.2253, 0.8382, 0.6529], ["O", 0.6704, 0.7348, 0.6662], ["Al", 0.9177, 0.6497, 0.7703], ["O", 0.0725, 0.6385, 0.9764], ["Al", 0.203, 0.374, 0.8927], ["Al", 0.4375, 0.3678, 0.9333], ["O", 0.9858, 0.4942, 0.5957], ["O", 0.4883, 0.7573, 0.5585], ["O", 0.7838, 0.135, 0.7786], ["Al", 0.9042, 0.379, 0.7816], ["Al", 0.8758, 0.4803, 0.5569], ["O", 0.3773, 0.0935, 0.862], ["O", 0.1248, 0.6408, 0.716], ["O", 0.0397, 0.0358, 0.6595], ["O", 0.3943, 0.3229, 0.6649], ["O", 0.7254, 0.5604, 0.9495], ["Al", 0.3347, 0.9585, 0.8466], ["O", 0.8795, 0.6425, 0.7165], ["O", 0.6478, 0.5944, 0.4949], ["Al", 0.3987, 0.4658, 0.6458], ["Al", 0.8777, 0.1424, 0.8215], ["O", 0.2061, 0.839, 0.7512], ["O", 0.458, 0.8632, 0.6339], ["O", 0.3974, 0.1899, 0.5867], ["O", 0.5777, 0.0008, 0.571], ["O", 0.2811, 0.5448, 0.6676], ["O", 0.9867, 0.778, 0.7773], ["Al", 0.1323, 0.1297, 0.9265], ["O", 0.4014, 0.9497, 0.708], ["O", 0.7819, 0.249, 0.5306], ["O", 0.7585, 0.3597, 0.7758], ["Al", 0.3459, 0.9314, 0.657], ["O", 0.0739, 0.0136, 0.7403], ["O", 0.3698, 0.678, 0.7438], ["O", 0.3408, 0.3302, 0.8949], ["Al", 0.2348, 0.6791, 0.6438], ["O", 0.1598, 0.0939, 0.5608], ["O", 0.8093, 0.119, 0.8691], ["O", 0.7719, 0.9581, 0.6375], ["O", 0.0639, 0.6895, 0.5526], ["O", 0.977, 0.5107, 0.7862], ["Al", 0.6727, 0.6838, 0.9265], ["O", 0.1418, 0.4121, 0.8427], ["O", 0.2038, 0.5027, 0.549], ["O", 0.4367, 0.4525, 0.5134], ["Al", 0.0878, 0.273, 0.836], ["Al", 0.1145, 0.8266, 0.5466], ["O", 0.0173, 0.832, 0.691], ["O", 0.1574, 0.4626, 0.934], ["Al", 0.5001, 0.0676, 0.7104], ["Hf", 0.8688, 0.6962, 0.8699], ["O", 0.6741, 0.7937, 0.5899], ["O", 0.71, 0.1656, 0.6059], ["O", 0.1646, 0.2211, 0.7123], ["Al", 0.701, 0.6665, 0.5485], ["O", 0.4763, 0.2305, 0.9563], ["Al", 0.6788, 0.2883, 0.574], ["O", 0.5647, 0.0957, 0.66], ["O", 0.9634, 0.4806, 0.5102], ["Al", 0.1318, 0.0577, 0.7902], ["Al", 0.9693, 0.6494, 0.597], ["O", 0.4122, 0.1861, 0.7267], ["Al", 0.4477, 0.2148, 0.8384], ["O", 0.2701, 0.0579, 0.7658]]}, "definitions": "The barrier for holes is the channel's valence edge less the insulator's, and that for electrons is the insulator's conduction edge less the channel's. By our own rule, the glass's valence edge passes over one filled level for every 20 anions, which in oxides usually puts it 0.2 to 0.7 eV under the highest, and with nitrogen can put it further. Its conduction edge passes over up to as many empty levels that are spread over fewer than ten atoms.", "run_times": ["r²SCAN and HSE06 on the channel's crystal in our DFT code (8 atoms): 279 s on 16 vCPUs (AMD EPYC).", "melt, quench and vibrations of the glass with PET-MAD, 6 runs (120 atoms): 1,011 to 3,952 s each on 4 vCPUs (AMD EPYC, Intel Xeon).", "r²SCAN relaxation of the glass in our DFT code, 6 runs (120 atoms): 106 to 282 s each on 16 vCPUs (AMD EPYC, Intel Xeon).", "levels of the glass in our DFT code, once with HSE06 and twice with dielectric-dependent PBE0, 6 runs (120 atoms): 231 to 403 s each on 16 vCPUs (AMD EPYC, Intel Xeon).", "melt and quench of the insulator on the channel with PET-MAD, 10 runs (263 atoms): 598 to 1,430 s each on 16 vCPUs (AMD EPYC, Intel Xeon).", "r²SCAN relaxation of the stack in our DFT code, 10 runs (263 atoms): 203 to 567 s each on 16 vCPUs (AMD EPYC, Intel Xeon)."]}